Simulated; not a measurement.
{"reaction": "SiCl4(NHMe2) → SiCl4 + HNMe2", "what": "Loss of NHMe2 from tetrachloro(dimethylamine)silicon as a neutral molecule, in the gas", "ligands": {"NHMe2": "dimethylamine"}, "about": "Each species is calculated as one uncharged molecule in vacuum, in its lowest form found, whatever its form in a real solid, liquid or vapour. Molecules are chosen to fill series, and some have never been made.", "series": ["Loss of NHMe2 from MCl4(NHMe2) as a neutral molecule, in the gas", "Loss of L from SiCl4L as a neutral molecule, in the gas"], "method": {"program": "The DFT code, in Gaussian basis sets, with all electrons and scalar relativity (X2C).", "structures": "Shapes, conformers and spins were searched with the learned potential OrbMol-v2. The lowest few of each spin were then relaxed in PBE0-D3(BJ), which also gave the harmonic vibrations. That used x2c-TZVPPall on C and H, and the energies' basis on other atoms.", "energies": "Single points on those structures, each with a search for lower electronic states, in x2c-TZVPPall (quadruple zeta from K on) with added diffuse functions, and with no counterpoise correction. Open shells are unrestricted, and so is a singlet where that lowers it. Each species has the spin that is lowest in ωB97M-V, which is the main method. ωB97M(2) is a double hybrid.", "CCSD(T)": "On restricted Hartree–Fock orbitals, in x2c-TZVPPall, plus MP2's change on going to x2c-QZVPPall with added diffuse functions. Hf to Hg instead have cc-pwCVTZ-PP and cc-pwCVQZ-PP, with core potentials. The valence is correlated, with any shells just under it, and the rest is frozen. It isn't extrapolated to a complete basis.", "thermal_terms": "An ideal gas at 1 bar, of rigid rotors with PBE0-D3(BJ)'s unscaled harmonic vibrations. The entropy of modes under about 100 cm⁻¹ is damped by Grimme's formula. Only one conformer counts, so entropies and free energies of floppy molecules are rough. All the methods share these terms, and the spin–orbit shift.", "charges_and_bond_orders": "Intrinsic charges and spin populations come from the DFT code's own form of intrinsic atomic orbitals, and bond orders are Wiberg–Mayer indices in similar orbitals.", "spin_orbit_coupling": "Only degenerate radicals' first-order lowering is counted, from their PBE0 orbitals, or for a free atom from the DFT code's built-in PBE atom."}, "check_against_measurements": "This reaction counts as unchecked, as the check had too few cases like it. On 25 measured binding enthalpies of neutral ligands (mostly CO on transition metals, and amines and ethers on group 13), ωB97M-V is off by a mean of 13 kJ/mol (12%), and misses the marks that were set beforehand.", "check_of_the_search": "Of 139 random reactions that were searched again, with 2.5 times the effort and other random starts, 0 of 263 species and 2 of 32 saddles came out over 4 kJ/mol lower. The largest fall in a barrier was 41 kJ/mol (13%). The reaction enthalpies moved by a mean of 0.1 kJ/mol (0.04%). That leaves out 1 whose repeat hadn't ended.", "products_less_reactants": {"enthalpy_at_298_K_kJ_per_mol": {"ωB97M-V": 19.8, "PBE0-D3(BJ)": 20.6, "r²SCAN-D4": 16.8, "ωB97M(2)": 19.9, "CCSD(T)": 19.5}, "agreement": "The 5 values agree on its sign. They span 4 kJ/mol, or 19% of ωB97M-V's.", "its_parts_kJ_per_mol": {"ωB97M-V electronic energy": 29.8, "spin–orbit shift": 0.0, "PBE0-D3(BJ) zero-point energy": -11.0, "heating to 298 K": 1.1}, "PBE0-D3(BJ)_entropy_at_298_K_J_per_mol_K": 165, "ωB97M-V_Gibbs_energy_at_1_bar_kJ_per_mol": {"298 K": -29, "500 K": -64, "700 K": -98}, "D3(BJ)_dispersion's_part_of_PBE0's_value_kJ_per_mol": 22.6}, "the_broken_bond_in_PBE0-D3(BJ)": {"ligand": "NHMe2", "distances_Å": {"Si–N": 2.128}, "bond_order": 0.4, "relaxed_force_constant_N_per_m": 50, "ligand's_intrinsic_charge_e": 0.26, "ligand's_Bader_charge_e": 0.07, "electronic_energy_to_part_the_unrelaxed_fragments_kJ_per_mol": 148, "their_relaxation_afterwards_kJ_per_mol": {"the rest": -111, "the ligand": -6}}, "ceilings_on_the_rate": {"method": "A rough ceiling, as no path was searched: the equilibrium constant, times the rate at which the two products would rejoin if every collision of hard spheres 5 Å across did so, and at most kT/h. A barrier to rejoining, a change of spin or the need to line up makes the real rate lower, perhaps by powers of ten. It's the forward rate alone, in the high-pressure limit, so a small molecule at a reactor's pressure can be far slower, and a surface far faster. The rates aren't checked against measurements, and an error of 10 kJ/mol changes one 8-fold at 300 °C. The methods share their entropies, whose error can be tenfold too, and isn't in the spread.", "200 °C": "In every method it's at the cap that kT/h sets, 10^13.0 per s, so the energies don't limit it.", "300 °C": "In every method it's at the cap that kT/h sets, 10^13.1 per s, so the energies don't limit it.", "400 °C": "In every method it's at the cap that kT/h sets, 10^13.1 per s, so the energies don't limit it."}, "species": [{"species": "SiCl4(NHMe2)", "name": "tetrachloro(dimethylamine)silicon", "formula": "C2H7Cl4NSi", "spin": "singlet", "starts_relaxed": {"by the learned potential": 40, "by DFT, until clearly higher": 4}, "in_PBE0-D3(BJ)": {"bonds_to_the_centre": [{"ligand": "Cl", "count": 1, "distances_Å": {"Si–Cl": 2.11}, "bond_order": 0.77, "relaxed_force_constant_N_per_m": 201, "ligand's_intrinsic_charge_e": -0.38}, {"ligand": "Cl", "count": 3, "distances_Å": {"Si–Cl": 2.079}, "bond_order": 0.81, "relaxed_force_constant_N_per_m": 213, "ligand's_intrinsic_charge_e": -0.33}, {"ligand": "NHMe2", "count": 1, "distances_Å": {"Si–N": 2.128}, "bond_order": 0.4, "relaxed_force_constant_N_per_m": 50, "ligand's_intrinsic_charge_e": 0.26}], "angles_degrees": {"Cl–Si–Cl": [94, 95, 113, 122], "Cl–Si–N": [85, 179]}, "centre's_charge_e": {"intrinsic": 1.11, "Bader": 2.94}, "dipole_moment_D": 6.41, "highest_filled_level_eV": -8.06, "orbital_gap_eV": 7.27, "zero_point_energy_kJ_per_mol": 273.3, "entropy_at_298_K_J_per_mol_K": 438, "strongest_harmonic_infrared_bands_[cm⁻¹,km/mol]": [[473, 261], [566, 152], [583, 176], [1069, 49], [3067, 62]], "atoms_Å": "Si 0.000 0.000 0.000; Cl 1.576 1.282 -0.567; Cl 1.065 -1.756 -0.324; Cl -1.325 0.774 -1.402; Cl -0.015 0.594 1.992; C -2.047 -2.234 -0.483; N -1.608 -1.280 0.550; C -2.792 -0.614 1.117; H -2.772 -2.932 -0.061; H -2.517 -1.677 -1.291; H -1.195 -2.782 -0.872; H -1.158 -1.808 1.293; H -3.497 -1.361 1.489; H -3.271 -0.031 0.334; H -2.498 0.045 1.928"}}, {"species": "SiCl4", "name": "silicon tetrachloride", "formula": "Cl4Si", "spin": "singlet", "starts_relaxed": {"by the learned potential": 16, "by DFT, until clearly higher": 3}, "in_PBE0-D3(BJ)": {"bonds_to_the_centre": [{"ligand": "Cl", "count": 4, "distances_Å": {"Si–Cl": 2.022}, "bond_order": 0.91, "relaxed_force_constant_N_per_m": 307, "ligand's_intrinsic_charge_e": -0.28}], "angles_degrees": {"Cl–Si–Cl": [109, 110]}, "centre's_charge_e": {"intrinsic": 1.13, "Bader": 2.96}, "dipole_moment_D": 0.0, "highest_filled_level_eV": -9.56, "orbital_gap_eV": 8.68, "zero_point_energy_kJ_per_mol": 19.2, "entropy_at_298_K_J_per_mol_K": 332, "strongest_harmonic_infrared_bands_[cm⁻¹,km/mol]": [[216, 16], [619, 517]], "atoms_Å": "Si 0.000 0.000 0.000; Cl 1.470 -1.113 -0.829; Cl 0.622 1.916 0.169; Cl -0.445 -0.730 1.832; Cl -1.647 -0.074 -1.170"}}, {"species": "HNMe2", "name": "dimethylamine", "formula": "C2H7N", "smiles": "CNC", "spin": "singlet"}], "run_times": ["search over shapes, conformers and spins, with the learned potential OrbMol-v2, 3 runs (5 to 15 atoms): 16 to 84 s each on 4 vCPUs (AMD EPYC, Intel Xeon).", "PBE0-D3(BJ) relaxations and vibrations, in the DFT code (15 atoms): 235 s on 8 vCPUs (AMD EPYC).", "single points in four functionals, with PBE0's charges and bond orders, in the DFT code (15 atoms): 111 s on 8 vCPUs (AMD EPYC).", "PBE0-D3(BJ) relaxations and vibrations, in the DFT code, 2 runs (5 to 10 atoms): 17 to 87 s each on 4 vCPUs (AMD EPYC).", "single points in four functionals, with PBE0's charges and bond orders, in the DFT code, 2 runs (5 to 10 atoms): 20 to 28 s each on 4 vCPUs (AMD EPYC).", "CCSD(T) in a triple-zeta basis, and MP2 in a quadruple-zeta one, in the DFT code (15 atoms): 330 s on 16 vCPUs (AMD EPYC).", "CCSD(T) in a triple-zeta basis, and MP2 in a quadruple-zeta one, in the DFT code, 2 runs (5 to 10 atoms): 11 to 15 s each on 8 vCPUs (AMD EPYC).", "PBE0-D3(BJ) single points of the two unrelaxed fragments, in the DFT code (5 atoms): 7 s on 4 vCPUs (AMD EPYC)."]}